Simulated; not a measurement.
{"formula": "Pr5Si2O8(SeO3)3F", "space_group": "P-1", "property": "point defect", "of": {"defect": "Zr on Pr's site", "site": ["Pr", "2i", 0.3524, 0.4701, 0.2605]}, "method": {"name": "HSE06 supercell at one k-point, with the atoms held where r²SCAN left them after a search in PBEsol, and corrected for its size", "program": "VASP 6.6.1, with our DFT code for the band gap and the permittivities, and pydefect 0.10.1 for the correction"}, "notes": ["Where Zr has a partly filled d or f shell, its levels are less sure, since its structures and spins come from semilocal functionals, and a hybrid too can misplace such a shell.", "Each charge's spin was chosen at a k-point that splits degenerate levels, and in PBEsol unless another came close there, so a higher one may be the true one. Only the nearest neighbours are listed, so longer bonds may be left out.", "The remaining notes are on the crystal's structure and ground state.", "Pr is calculated as trivalent, with its 4f electrons held in the core, so their moment and levels are left out. Its PAW file is pslibrary's, regenerated with an added f projector that was set by agreement with VASP.", "Pr's filled 4f level can really lie above the anions' bands, and narrow the gap greatly.", "The gap in r²SCAN is usually too narrow, unless a real 4f level lies inside it."], "caution": "Some of these results are doubtful; see the notes after them.", "values": {"host_band_gap_eV": 5.58, "stable_charges": [1, -1], "transition_levels": [{"charges": "+1/-1", "above_valence_band_eV": 3.41, "below_conduction_band_eV": 2.17}]}, "structure": {"cell": {"a": 7.059, "b": 9.865, "c": 12.927, "alpha": 70.55, "beta": 76.87, "gamma": 69.47}, "sites": [["Pr", "2i", 0.0951, 0.1365, 0.3961], ["Pr", "2i", 0.298, 0.9738, 0.7365], ["Pr", "2i", 0.2983, 0.4185, 0.6228], ["Pr", "2i", 0.3107, 0.9197, 0.1441], ["Pr", "2i", 0.3524, 0.4701, 0.2605], ["Si", "2i", 0.1183, 0.7229, 0.3832], ["Si", "2i", 0.4779, 0.7941, 0.5287], ["Se", "2i", 0.0836, 0.6273, 0.8386], ["Se", "2i", 0.0869, 0.226, 0.8924], ["Se", "2i", 0.464, 0.2932, 0.0264], ["O", "2i", 0.0214, 0.9053, 0.3448], ["O", "2i", 0.0227, 0.0852, 0.8733], ["O", "2i", 0.0296, 0.6277, 0.3326], ["O", "2i", 0.0896, 0.6615, 0.5178], ["O", "2i", 0.0944, 0.8019, 0.7617], ["O", "2i", 0.0961, 0.3772, 0.2289], ["O", "2i", 0.143, 0.1614, 0.0221], ["O", "2i", 0.2456, 0.905, 0.526], ["O", "2i", 0.293, 0.5151, 0.78], ["O", "2i", 0.3224, 0.1947, 0.8112], ["O", "2i", 0.3542, 0.6904, 0.3185], ["O", "2i", 0.3626, 0.6732, 0.0881], ["O", "2i", 0.3778, 0.1703, 0.587], ["O", "2i", 0.4284, 0.1968, 0.3692], ["O", "2i", 0.4388, 0.692, 0.8711], ["O", "2i", 0.4537, 0.8987, 0.9499], ["O", "2i", 0.4916, 0.3879, 0.4418], ["F", "2i", 0.3468, 0.0482, 0.2565]], "relaxed_in": "r²SCAN", "starting_structure": "a calculated one from the Materials Project"}, "ground_state": {"method": "r²SCAN", "program": "our DFT code", "energy_above_hull_meV_per_atom": 0, "magnetic_order_without_4f_moments": "none"}, "notes_on_the_results": {"notes": ["Charges from +1 to −1 were calculated, in a supercell of 112 atoms whose images lie 9.9 Å apart. There, at one mean-value k-point, away from Γ, VASP relaxed 13 defect structures with PBEsol, and then, with r²SCAN, the best at each charge that the defect held. A relaxation stops, often at its first step in the second functional, once it is predicted to gain under 4 meV more in the first or 8 meV in the second, and that gain is counted. One that runs out of steps may have up to 50 meV left. The size correction (after Kumagai and Oba) uses a static permittivity of 10.9 to 17.3 by axis. Of three sites it is on the one that is lowest at a charge of +1, by 0.22 and 0.31 eV in PBEsol. Its other charges were started only there, and on another site its levels may differ. Of the five sites that Pr has, only three were calculated.", "VASP then ran HSE06 on three of the defect's structures and on the perfect cell, with the atoms held. Those are the states that were stable in r²SCAN or might become so, with any other spin that lay lowest in PBEsol but that neither of the two could hold, and the hybrid hasn't tested any other charge. The valence-band top is the perfect cell's highest level, moved by r²SCAN's step from its k-point to the true top, and the gap of 5.6 eV is HSE06's by our DFT code. The 4f electrons of Pr are held in the core, so any band edge, level or trapping that they would bring is left out.", "As the Fermi level rises through the gap, the defect's charge goes from +1 to −1. (+1/−1) lies 3.41 eV above the valence-band top and 2.17 eV below the conduction-band bottom. It takes more than one electron at once (negative U), and there the charge 0 lies 0.28 eV higher.", "Counting from the valence-band top, the study from r²SCAN's energies, in the same gap, has (+1/−1) at 3.37 eV.", "At a charge of +1, it has 8 O at 2.16 to 2.43 Å, where Pr had 8 O at 2.45 to 2.58 Å. At a charge of −1, it has 8 O at 1.85 to 2.57 Å, where Pr had 8 O at 2.45 to 2.58 Å, and one Se atom has moved 0.7 Å away from the defect's site.", "HSE06 often makes so wide a gap too narrow, by a few tenths of an eV or, in the widest, by over 2 eV, so levels may lie further from one edge or both than is given, and one just inside the true gap may be missed."], "on_the_method": {"known_error": "Twenty donors' levels were 0.13 eV from measured ones on average, but the eight deeper than 0.1 eV were 0.3 off and the worst 1.2."}}, "run_times": {"this_property": ["Our DFT code, r²SCAN single point (56 atoms, 18 k-points): 17 s on 16 vCPUs (AMD EPYC).", "Our DFT code, HSE06 single point with band energies (56 atoms, 8 k-points, bands at 5 k-points): 8.6 min on 32 vCPUs (AMD EPYC).", "Our DFT code, r²SCAN single point with band energies (56 atoms, 24 k-points, bands at 4 k-points): 16 s on 16 vCPUs (AMD EPYC).", "Our DFT code, r²SCAN DFPT Γ-point phonons, permittivity and Born charges with their ground state (56 atoms, 18 k-points, 32-point k-mesh for the field's response in a reduced basis): 3.9 h on 16 vCPUs (AMD EPYC).", "pydefect, finite-size charge corrections, 14 runs: 2 to 3 s each on 4 vCPUs (AMD EPYC), summing to 35 s.", "Its runs, timed or not, include those on the perfect crystal, and the semilocal search for the defect's structures."]}}